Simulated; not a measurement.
{"formula": "NaCd2OsO6", "space_group": "P2_1/c", "property": "magnetic ground state among collinear orders", "method": {"name": "r²SCAN", "program": "dft", "known_error": "On insulators without a U in our tests, it told rightly whether a magnet has a net moment or is an antiferromagnet in 124 of 135, missed measured ordered moments by 0.4 μB on average, and gave an order to 9 of 22 that really have none. Its competing phases and elements may have used any of our builds. Put on one zero, their energies agreed within 0.13 meV per atom in nine of ten, but about one magnetic run in fifty ended in another state."}, "notes": ["The moments are spins alone, and a site's is that within a sphere whose radius is about 0.4 of its atom's shortest bond. That holds only a third to three quarters of a 4d or 5d ion's spin.", "A label such as O2 counts that element's sites, in the structure's order.", "The values with spin–orbit coupling rest on a further run, with no atom moved and the spins started along c. All the others leave it out.", "The magnetic orders were compared without spin–orbit coupling, which is strong on Os, and can change which is lowest."], "caution": "Some of these results are doubtful; see the notes after them.", "structure": {"cell": {"a": 5.546, "b": 5.585, "c": 9.768, "beta": 124.67}, "sites": [["Na", "2a", 0, 0, 0], ["Cd", "4e", 0.23, 0.0422, 0.7346], ["Os", "2d", 0.5, 0, 0.5], ["O", "4e", 0.1723, 0.0803, 0.2792], ["O", "4e", 0.2451, 0.6553, 0.0413], ["O", "4e", 0.443, 0.2188, 0.0763]], "relaxed_in": "r²SCAN", "starting_structure": "a calculated one from the Alexandria database"}, "values": {"magnetic_order": "antiferromagnetic", "kind_of_order_is_decided_in_this_method": true, "net_moment_μB_per_formula_unit": 0.0, "site_moments_μB": {"Os": [0.35, -0.35], "O2": [0.08, -0.08]}, "with_spin_orbit": {"sizes_of_spin_moments_μB": {"Os": 0.33}}, "without_it_on_the_same_k_points": {"sizes_of_spin_moments_μB": {"Os": 0.35}}, "list_of_orders": [{"order": "the ground state's order (spins opposed in all of the Os–Os pairs at 5.55 Å, none at 5.59 Å and half at 5.62 Å)", "energy_meV_per_magnetic_atom": -7.1}, {"order": "spins opposed in none of the Os–Os pairs at 5.55 Å, all at 5.59 Å and half at 5.62 Å", "energy_meV_per_magnetic_atom": -1.5}, {"order": "parallel spins", "energy_meV_per_magnetic_atom": 0}, {"order": "spins opposed in none of the Os–Os pairs at 5.55 Å, none at 5.59 Å and half at 5.62 Å", "energy_meV_per_magnetic_atom": 0.2}]}, "ground_state": {"method": "r²SCAN", "program": "dft", "energy_above_hull_meV_per_atom": 39}, "notes_on_the_results": {"notes": ["By their coarse meshes of k-points, the list's energies can be several meV off.", "Spins are opposed in all of the Os–Os pairs at 5.55 Å and in none at 5.59 Å. The spins form alternating (100) layers, 4.6 Å apart.", "This is the lowest state found from nine collinear starts. The list's distances and energies, per Os, are from rougher runs with fewer k-points, on the structure relaxed from parallel spins. With the two compared states relaxed and with the full k-points, this state lies 7.5 meV per Os below parallel spins. The list leaves out further states, from +3.0 up.", "The ground state's band edges weren't searched for again with spin–orbit coupling, so its gap with that may be too wide.", "Without a U, the gap in r²SCAN of a compound with moments on an open d shell can be several times too narrow."]}}